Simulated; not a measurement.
{"material": "Cmcm CaTi₂O₄(001) on Fm-3m LaMg₃(110)", "family": "joints between two conductors", "design": {"substrate": "LaMg3", "film": "CaTi2O4", "fit": 1}, "method": "One abrupt interface between two stoichiometric slabs in vacuum, at 0 K, with the film strained to the substrate. Indices are on the axes of each space group's standard setting. Each crystal was relaxed beforehand in r²SCAN+rVV10 in VASP. The learned potential PET-MAD ranked its faces and endings, and with D3 chose the arrangement, and but for magnetic metals and some other magnets set the film's thinning and inner displacements and each slab's far face, which DFT holds as they are. r²SCAN+rVV10 in our DFT code (PAW, 480 eV, dipole correction) relaxed up to 6 Å on each side of the interface, and the same atoms of each slab alone, for up to three pairs of endings. The values are those of the pair with the highest work of separation less the cost of its two cuts, which is the potential's less what the bare slabs gain in DFT.", "check_against_measurements": {"summary": "The works were compared with published values for 30 pairs. The 6 pairs of solid elements, whose values rest on estimated surface energies, were 0.27 J/m² off (root mean square), but the 24 of a metal on a carbide, nitride or boride, mostly measured as liquid drops and then raised by 28% (the median by which the solid metals' calculated surface energies exceed their liquids' measured surface tensions), were 1.3 J/m² too high on average, and their differences hardly beat predicting none (1.15 against 1.26 J/m²). The work functions of 41 faces, nearly all of elements, were 0.31 eV off, and 0.11 eV too low on average. Works between other compounds, and the distance, are unchecked. About a fifth of the library was added after this comparison: most of its magnets, ordered alloys and semimetals, every crystal of over 24 atoms, and those with Pr, Nd or a noble gas.", "properties": {"work of separation": {"bar": "missed, with an error in a change of 1.18 J/m², against a bar of 0.45 and 1.44 for predicting no change", "least_change_taken_as_resolved": "1.45 J/m²"}, "contact potential": {"bar": "missed, with an error in a change of 0.41 eV, against a bar of 0.30 and 0.82 for predicting no change", "least_change_taken_as_resolved": "0.45 eV"}}}, "warnings": ["Nothing tests how far the two crystals would react in time, or whether this interface could be grown. Other faces, endings or oxygen contents can give very different values."], "substrate": {"formula": "LaMg3", "space_group": "Fm-3m", "lattice_lengths_A": [7.47, 7.47, 7.47], "face": "(110)", "cells_in_the_ending": 1, "outer_planes_before_relaxing": "LaMg₃, LaMg₃ at 2.6 Å", "on_the_relaxed_bare_face": "each element's outermost atom lies at a depth of 0.0 Å for Mg and 0.2 Å for La", "bare_work_function_eV": 3.62}, "film": {"formula": "CaTi2O4", "space_group": "Cmcm", "lattice_lengths_A": [3.07, 9.7, 10.027], "face": "(001)", "cells_in_the_ending": 1, "outer_planes_before_relaxing": "O, Ti at 0.4 Å, O at 1.1 Å, Ti at 1.7 Å", "on_the_relaxed_bare_face": "each element's outermost atom lies at a depth of 0.0 Å for O, 0.5 Å for Ti and 3.5 Å for Ca", "note": "The lattice lengths are the unstrained crystal's, and the bare levels the strained film's.", "bare_work_function_eV": 2.86}, "fit": "5 cells of CaTi₂O₄(001) on 2 of LaMg₃(110), with [1-10] along [1-10], in 78.9 Å² and 145 atoms; the film is strained by +4.8% and +1.1% in the plane and −1.7% along its normal", "values": {"work_of_separation_J_per_m2": 1.68, "shortest_distance_across_A": 2.01, "contact_potential_eV": -0.76}, "standard_errors": {}, "definitions": {"work_of_separation_J_per_m2": "The energy to part the interface into two relaxed slabs, with the film still strained.", "shortest_distance_across_A": "The shortest distance between an atom of the substrate and one of the film.", "contact_potential_eV": "The film's work function less the substrate's, on the bare faces that join."}, "search": ["the learned potential PET-MAD, with D3's dispersion, relaxed 32 placings of 2 pairs of endings, and has a work of separation of 1.54 J/m² for this one", "LaMg₃ ends, before relaxing and in one cell of its face, in LaMg₃, LaMg₃ at 2.6 Å", "CaTi₂O₄ ends, before relaxing and in one cell of its face, in O, Ti at 0.4 Å, O at 1.1 Å, Ti at 1.7 Å"], "other_endings": ["in the same DFT with CaTi₂O₄ ending in CaO, O at 1.4 Å, Ti at 1.9 Å, O at 2.5 Å, which ranks 0.51 J/m² behind: contact potential −1.38 eV and work of separation 1.19 J/m², with a bare work function of 2.25 eV for CaTi₂O₄ and O–Mg nearest across (its joined cell's furthest atom, of La, moved 1.21 Å; less sure, for a rearranged joined cell)"], "bonding": "shortest distance across 2.01 Å (O–Mg, the film's atom first); contacts within 1.17 times their covalent radii and 0.7 Å of both atoms' shortest: O–Mg 3.8 per nm² at 2.01–2.06 Å, O–La 5.1 per nm² at 2.38–2.81 Å, Ti–Mg 6.3 per nm² at 3.03–3.42 Å", "structure": {"cell_A": [[5.282, 0.0, 0.0], [0.0, 14.939, 0.0], [0.0, 0.0, 40.32]], "symbols": "La Mg Mg Mg La Mg Mg Mg La Mg Mg Mg La Mg Mg Mg La Mg Mg Mg La Mg Mg Mg La Mg Mg Mg La Mg Mg Mg La Mg Mg Mg La Mg Mg Mg Ca O O Ti O Ti O Ca O O Ti O Ti O Ca O O Ti O Ti O Ca O O Ti O Ti O Ca O O Ti O Ti O Ca O O Ti O Ti O Ca O O Ti O Ti O Ca O O Ti O Ti O Ca O O Ti O Ti O Ca O O Ti O Ti O Ca O O Ti O Ti O Ca O O Ti O Ti O Ca O O Ti O Ti O Ca O O Ti O Ti O Ca O O Ti O Ti O", "substrate_atoms": 40, "positions_from_the_learned_potential_A": [[5.27, 14.94, 7.39], [5.28, 3.73, 7.57], [2.63, 1.95, 7.23], [2.63, 5.51, 7.23], [2.64, 3.74, 9.92], [2.64, 14.94, 9.93], [5.28, 5.62, 10.0], [5.28, 1.85, 10.0], [0.0, 0.0, 12.58], [0.0, 3.73, 12.58], [2.64, 1.87, 12.58], [2.64, 5.6, 12.58], [2.58, 3.74, 15.21], [2.68, 14.92, 15.11], [5.2, 5.73, 15.47], [5.24, 1.92, 15.16], [0.16, 14.77, 17.52], [0.09, 3.57, 17.93], [2.84, 1.76, 17.73], [2.41, 5.73, 17.69], [5.27, 7.47, 7.39], [5.28, 11.2, 7.57], [2.63, 9.42, 7.23], [2.63, 12.98, 7.23], [2.64, 11.21, 9.92], [2.64, 7.47, 9.93], [5.28, 13.09, 10.0], [5.28, 9.32, 10.0], [0.0, 7.47, 12.58], [0.0, 11.2, 12.58], [2.64, 9.34, 12.58], [2.64, 13.07, 12.58], [2.65, 11.25, 15.22], [2.6, 7.5, 15.17], [0.02, 12.96, 14.97], [5.26, 9.26, 15.29], [4.97, 7.67, 18.39], [0.01, 11.24, 17.59], [2.44, 9.34, 17.87], [2.82, 12.76, 18.33], [2.58, 5.64, 33.03], [0.62, 6.64, 33.09], [4.34, 4.51, 31.87], [5.19, 6.41, 31.41], [2.65, 2.31, 30.73], [3.31, 4.19, 30.12], [4.11, 6.1, 29.72], [0.47, 4.93, 28.31], [2.69, 3.98, 28.32], [4.13, 6.09, 26.91], [3.3, 4.18, 26.46], [2.65, 2.31, 25.85], [5.16, 6.42, 25.24], [4.33, 4.52, 24.8], [2.68, 5.67, 23.39], [0.48, 6.62, 23.42], [4.35, 4.53, 22.02], [5.2, 6.39, 21.52], [2.67, 2.34, 21.05], [3.32, 4.19, 20.41], [4.03, 6.09, 19.9], [1.52, 8.62, 33.03], [4.85, 9.63, 33.09], [3.29, 7.5, 31.87], [4.13, 9.4, 31.41], [1.6, 5.3, 30.73], [2.25, 7.18, 30.12], [3.06, 9.09, 29.72], [4.7, 7.92, 28.31], [1.64, 6.97, 28.32], [3.07, 9.08, 26.91], [2.24, 7.16, 26.46], [1.59, 5.3, 25.85], [4.1, 9.41, 25.24], [3.27, 7.5, 24.8], [1.63, 8.65, 23.4], [4.73, 9.6, 23.42], [3.32, 7.53, 22.03], [4.11, 9.41, 21.51], [1.66, 5.31, 21.1], [2.28, 7.16, 20.4], [3.1, 9.06, 19.84], [0.47, 11.61, 33.03], [3.79, 12.61, 33.09], [2.23, 10.49, 31.87], [3.08, 12.39, 31.41], [0.54, 8.29, 30.73], [1.2, 10.17, 30.12], [2.0, 12.08, 29.72], [3.64, 10.91, 28.31], [0.58, 9.96, 28.32], [2.02, 12.06, 26.91], [1.18, 10.15, 26.46], [0.53, 8.29, 25.85], [3.05, 12.4, 25.24], [2.22, 10.49, 24.8], [0.59, 11.64, 23.39], [3.66, 12.59, 23.44], [2.31, 10.45, 22.02], [3.1, 12.4, 21.56], [0.57, 8.31, 20.96], [1.22, 10.22, 20.41], [1.95, 12.14, 20.02], [4.69, 14.6, 33.03], [2.73, 0.66, 33.09], [1.17, 13.47, 31.87], [2.02, 0.44, 31.41], [4.77, 11.28, 30.73], [0.14, 13.15, 30.12], [0.94, 0.12, 29.72], [2.59, 13.89, 28.31], [4.8, 12.95, 28.32], [0.96, 0.11, 26.91], [0.13, 13.14, 26.46], [4.76, 11.28, 25.85], [1.99, 0.45, 25.24], [1.16, 13.48, 24.8], [4.78, 14.64, 23.39], [2.57, 0.66, 23.42], [1.17, 13.53, 22.06], [1.94, 0.45, 21.52], [4.84, 11.28, 21.1], [0.14, 13.14, 20.42], [0.76, 0.09, 19.86], [3.64, 2.65, 33.03], [1.68, 3.65, 33.09], [0.12, 1.52, 31.87], [0.96, 3.43, 31.41], [3.71, 14.27, 30.73], [4.37, 1.2, 30.12], [5.17, 3.11, 29.72], [1.53, 1.94, 28.31], [3.75, 1.0, 28.32], [5.19, 3.1, 26.91], [4.35, 1.19, 26.46], [3.7, 14.26, 25.85], [0.93, 3.44, 25.24], [0.11, 1.53, 24.8], [3.73, 2.68, 23.39], [1.53, 3.63, 23.42], [0.13, 1.54, 22.01], [0.94, 3.43, 21.52], [3.73, 14.31, 21.13], [4.33, 1.19, 20.41], [5.09, 3.18, 19.91]], "relaxed_positions_A": [[5.27, 14.94, 7.39], [5.28, 3.73, 7.57], [2.63, 1.95, 7.23], [2.63, 5.51, 7.23], [2.64, 3.74, 9.92], [2.64, 14.94, 9.93], [5.28, 5.62, 10.0], [5.28, 1.85, 10.0], [0.0, 0.0, 12.58], [0.0, 3.73, 12.58], [2.64, 1.87, 12.58], [2.64, 5.6, 12.58], [2.64, 3.73, 15.29], [2.67, 14.91, 15.15], [5.25, 5.74, 15.5], [5.29, 1.89, 15.2], [0.16, 14.79, 17.62], [0.12, 3.57, 17.98], [2.85, 1.76, 17.79], [2.44, 5.74, 17.75], [5.27, 7.47, 7.39], [5.28, 11.2, 7.57], [2.63, 9.42, 7.23], [2.63, 12.98, 7.23], [2.64, 11.21, 9.92], [2.64, 7.47, 9.93], [5.28, 13.09, 10.0], [5.28, 9.32, 10.0], [0.0, 7.47, 12.58], [0.0, 11.2, 12.58], [2.64, 9.34, 12.58], [2.64, 13.07, 12.58], [2.67, 11.24, 15.24], [2.64, 7.5, 15.21], [0.02, 13.0, 15.01], [5.28, 9.25, 15.31], [4.96, 7.7, 18.46], [0.03, 11.29, 17.58], [2.45, 9.44, 17.95], [2.82, 12.73, 18.36], [2.57, 5.63, 33.05], [0.61, 6.64, 33.12], [4.33, 4.51, 31.9], [5.18, 6.41, 31.44], [2.65, 2.31, 30.76], [3.3, 4.19, 30.15], [4.11, 6.1, 29.74], [0.47, 4.93, 28.34], [2.68, 3.98, 28.34], [4.12, 6.09, 26.93], [3.29, 4.18, 26.49], [2.64, 2.31, 25.87], [5.15, 6.42, 25.26], [4.32, 4.51, 24.82], [2.68, 5.67, 23.42], [0.48, 6.63, 23.45], [4.34, 4.52, 22.03], [5.17, 6.39, 21.55], [2.69, 2.33, 21.11], [3.31, 4.18, 20.43], [3.96, 6.08, 19.88], [1.52, 8.62, 33.05], [4.84, 9.62, 33.12], [3.28, 7.5, 31.9], [4.13, 9.4, 31.44], [1.59, 5.3, 30.76], [2.25, 7.18, 30.15], [3.05, 9.09, 29.74], [4.69, 7.92, 28.34], [1.63, 6.97, 28.34], [3.07, 9.07, 26.93], [2.23, 7.16, 26.49], [1.58, 5.3, 25.87], [4.1, 9.41, 25.26], [3.27, 7.5, 24.82], [1.63, 8.65, 23.41], [4.72, 9.6, 23.46], [3.32, 7.52, 22.05], [4.09, 9.39, 21.54], [1.66, 5.3, 21.18], [2.23, 7.13, 20.44], [3.1, 9.01, 19.85], [0.46, 11.61, 33.05], [3.78, 12.61, 33.12], [2.22, 10.48, 31.9], [3.07, 12.39, 31.44], [0.53, 8.29, 30.76], [1.19, 10.16, 30.15], [1.99, 12.07, 29.74], [3.64, 10.9, 28.34], [0.57, 9.96, 28.34], [2.01, 12.06, 26.93], [1.18, 10.15, 26.49], [0.53, 8.29, 25.87], [3.04, 12.4, 25.26], [2.21, 10.49, 24.82], [0.57, 11.65, 23.42], [3.65, 12.59, 23.47], [2.3, 10.44, 22.03], [3.06, 12.41, 21.58], [0.58, 8.31, 21.05], [1.13, 10.23, 20.46], [1.88, 12.1, 20.02], [4.69, 14.6, 33.05], [2.73, 0.66, 33.12], [1.17, 13.47, 31.9], [2.01, 0.44, 31.44], [4.76, 11.28, 30.76], [0.14, 13.15, 30.15], [0.94, 0.12, 29.74], [2.58, 13.89, 28.34], [4.8, 12.95, 28.34], [0.95, 0.11, 26.93], [0.12, 13.14, 26.49], [4.75, 11.27, 25.87], [1.98, 0.45, 25.26], [1.15, 13.48, 24.82], [4.77, 14.64, 23.43], [2.56, 0.67, 23.46], [1.18, 13.53, 22.07], [1.91, 0.43, 21.55], [4.82, 11.29, 21.16], [0.08, 13.13, 20.46], [0.73, 0.11, 19.92], [3.63, 2.65, 33.05], [1.67, 3.65, 33.12], [0.11, 1.52, 31.9], [0.96, 3.42, 31.44], [3.7, 14.26, 30.76], [4.36, 1.2, 30.15], [5.16, 3.11, 29.74], [1.52, 1.94, 28.34], [3.74, 1.0, 28.34], [5.18, 3.1, 26.93], [4.35, 1.19, 26.49], [3.7, 14.26, 25.87], [0.93, 3.43, 25.26], [0.1, 1.53, 24.82], [3.73, 2.69, 23.42], [1.53, 3.63, 23.45], [0.14, 1.55, 22.05], [0.95, 3.41, 21.55], [3.73, 14.32, 21.22], [4.3, 1.19, 20.45], [5.07, 3.17, 19.94]], "largest_force_eV_per_A": 0.039}, "run_times": ["structure search with the learned potential PET-MAD and D3 (145 atoms): 247 s on 16 vCPUs (AMD EPYC).", "r²SCAN+rVV10 relaxation of a slab in our DFT code, 3 runs (105 to 145 atoms): 402 to 5,808 s each on 16 vCPUs (AMD EPYC, Intel Xeon).", "r²SCAN+rVV10 single point of a slab in our DFT code, 3 runs (105 to 145 atoms): 242 to 807 s each on 16 vCPUs (AMD EPYC).", "r²SCAN+rVV10 relaxation of a slab in our DFT code, 2 runs (40 to 145 atoms): 185 to 683 s each on 16 vCPUs (Intel Xeon).", "r²SCAN+rVV10 single point of a slab in our DFT code, 2 runs (40 to 145 atoms): 55 to 275 s each on 16 vCPUs (Intel Xeon)."]}